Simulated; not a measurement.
{"formula": "C10H9N3OS", "space_group": "P-1", "property": "relaxed structure and formation energy", "method": {"name": "r²SCAN+rVV10", "program": "dft", "known_error": "On molecular and organic crystals with hydrogen in our tests, none with a Hubbard U, it put 14 formation energies 0.1 eV per atom below their measured enthalpies, and made volumes 5% too small, on average. Its competing phases and elements may have used any of our builds. Put on one zero, their energies agreed within 0.13 meV per atom in nine of ten, but about one magnetic run in fifty ended in another state."}, "notes": ["The hull is built from a list of measured and predicted phases of these elements, in the same method. Most of those were relaxed by a learned potential and then loosely by DFT, which in a few left the potential's cell as it was.", "The formation energy leaves out zero-point energy, which matters with so much hydrogen, and in our tests those of compounds rich in N–H bonds lay 0.06 to 0.19 eV per atom below their measured enthalpies.", "The cohesive energy is relative to free atoms, and not to free molecules.", "An organic compound can lie far above the hull and still keep, since its bonds change only over high barriers.", "The groups are judged by their atoms' distances, and leave out bonds to metals.", "A label such as C1 counts that element's sites, in the structure's order.", "The formation energy is relative to graphite, H₂ molecules, O₂ molecules, N₂ molecules and orthorhombic S₈.", "Our list of phases has no other structure of this formula, so none was compared.", "In a crystal of molecules, the gap in r²SCAN+rVV10 was typically 35 to 45% narrower than by G₀W₀ in our tests."], "values": {"formation_energy_eV_per_atom": -0.084, "energy_above_hull_meV_per_atom": 216, "cohesive_energy_eV_per_atom": 5.02, "band_gap_eV": 2.86, "gap_is_direct": true, "least_direct_gap_eV": 2.86, "density_g_per_cm3": 1.5, "volume_Å3_per_atom": 10.09, "magnetic_order": "none", "covalent_groups_of_non_metals_per_formula_unit": {"C10H9N3OS": 1}, "dimensions_of_bonding": 0, "is_polar": false, "nearest_neighbours_Å": {"H–N": 1.02, "C–H": 1.07, "C–O": 1.25, "C–N": 1.33, "C–C": 1.37, "N–N": 1.38, "C–S": 1.67}, "neighbours": {"C1, C4, C6, C7, C8 and C10": "1 H at 1.07 to 1.09 Å and 2 C at 1.37 to 1.41 Å (C–C–C 108 to 120°)", "C2": "2 N at 1.33 and 1.39 Å (114° apart) and 1 S at 1.67 Å", "C3": "3 C (2 at 1.40 and 1 at 1.45 Å)", "C5": "1 N at 1.36 Å and 2 C at 1.37 and 1.45 Å", "C9": "1 O at 1.25 Å, 1 C at 1.41 Å and 1 N at 1.42 Å", "H1, H4, H5, H6, H8 and H9": "1 C at 1.07 to 1.09 Å", "H2": "1 N at 1.02 Å, facing 1 S at 2.40 Å (N–H···S 158°)", "H3 and H7": "1 N at 1.02 to 1.03 Å, facing 1 O at 1.82 to 1.87 Å (N–H···O 136 to 167°)", "O": "1 C at 1.25 Å", "N1": "1 H at 1.03 Å, 1 C at 1.36 Å and 1 N at 1.38 Å (C–N–N 108°)", "N2": "1 N at 1.38 Å and 2 C at 1.39 and 1.42 Å", "N3": "2 H at 1.02 Å (120° apart) and 1 C at 1.33 Å", "S": "1 C at 1.67 Å"}, "lowest_mixture_of_other_formulas": [{"formula": "C", "share_of_atoms": 0.382}, {"formula": "(NH4)2S", "space_group": "Fm-3m", "share_of_atoms": 0.267, "formation_energy_eV_per_atom": -0.377, "structure_is_from": "OQMD"}, {"formula": "NH4CH2O2N", "space_group": "Ibam", "share_of_atoms": 0.229, "formation_energy_eV_per_atom": -0.731, "structure_is_from": "the Materials Project"}, {"formula": "C3H6N6", "space_group": "P2_1/c", "share_of_atoms": 0.069, "formation_energy_eV_per_atom": -0.23}, {"formula": "(NH4)2S5", "space_group": "P2_1/c", "share_of_atoms": 0.052, "formation_energy_eV_per_atom": -0.3, "structure_is_from": "the Materials Project"}], "energy_above_that_mixture_meV_per_atom": 216}, "measured": ["Measured at an unlisted temperature: a = 6.011 Å, b = 7.860 Å, c = 11.205 Å, α = 94.40°, β = 100.73° and γ = 95.42° (Casas et al., Dalton transactions, 2004; COD 7014119). The relaxed volume is 6.0% smaller. In the measured cell, the relaxed fractional coordinates put every atom but H within 0.14 Å of its measured place, and every H within 0.30 Å. A measured place of H is often rough, above all where it was found with X-rays, which hardly see H and put it too near the atom that it is bonded to.", "Measured: volume 10.74 Å³/atom (293 K, diffraction)."], "structure": {"cell": {"a": 5.986, "b": 7.452, "c": 11.151, "alpha": 93.74, "beta": 101.26, "gamma": 94.67}, "sites": [["C", "2i", 0.0098, 0.12, 0.1764], ["C", "2i", 0.0282, 0.6649, 0.1862], ["C", "2i", 0.0301, 0.2234, 0.3884], ["C", "2i", 0.0827, 0.8804, 0.7189], ["C", "2i", 0.0709, 0.7762, 0.5033], ["C", "2i", 0.2143, 0.2238, 0.177], ["C", "2i", 0.233, 0.3299, 0.3877], ["C", "2i", 0.2943, 0.8266, 0.4972], ["C", "2i", 0.3182, 0.7943, 0.3745], ["C", "2i", 0.3248, 0.3295, 0.2827], ["H", "2i", 0.0785, 0.9614, 0.9059], ["H", "2i", 0.1662, 0.6225, 0.0361], ["H", "2i", 0.219, 0.2701, 0.6416], ["H", "2i", 0.2413, 0.9623, 0.7195], ["H", "2i", 0.2857, 0.2258, 0.0948], ["H", "2i", 0.3172, 0.4144, 0.4697], ["H", "2i", 0.3536, 0.7298, 0.1678], ["H", "2i", 0.4312, 0.8749, 0.5726], ["H", "2i", 0.4827, 0.412, 0.2823], ["O", "2i", 0.4885, 0.8084, 0.3257], ["N", "2i", 0.0496, 0.2884, 0.61], ["N", "2i", 0.0956, 0.7294, 0.3087], ["N", "2i", 0.1912, 0.6873, 0.1217], ["S", "2i", 0.239, 0.4274, 0.8706]], "relaxed_in": "r²SCAN+rVV10", "before_relaxation": {"source": "a measured one from the Crystallography Open Database", "space_group": "P-1", "cell": {"a": 6.011, "b": 7.86, "c": 11.205, "alpha": 94.4, "beta": 100.73, "gamma": 95.42}, "sites": [["C", "2i", 0.0302, 0.1188, 0.1828], ["C", "2i", 0.0338, 0.6625, 0.1871], ["C", "2i", 0.037, 0.224, 0.3904], ["C", "2i", 0.0646, 0.8826, 0.7141], ["C", "2i", 0.0691, 0.7753, 0.5017], ["C", "2i", 0.2263, 0.2264, 0.1835], ["C", "2i", 0.2321, 0.3338, 0.3897], ["C", "2i", 0.2911, 0.8256, 0.4964], ["C", "2i", 0.3183, 0.793, 0.3749], ["C", "2i", 0.3259, 0.3334, 0.2857], ["H", "2i", 0.0377, 0.9525, 0.8871], ["H", "2i", 0.182, 0.627, 0.048], ["H", "2i", 0.189, 0.276, 0.639], ["H", "2i", 0.1966, 0.9548, 0.7145], ["H", "2i", 0.291, 0.2262, 0.1143], ["H", "2i", 0.2993, 0.4071, 0.4588], ["H", "2i", 0.341, 0.719, 0.162], ["H", "2i", 0.408, 0.867, 0.562], ["H", "2i", 0.4571, 0.406, 0.2853], ["O", "2i", 0.4896, 0.8087, 0.3265], ["N", "2i", 0.049, 0.2896, 0.6104], ["N", "2i", 0.0996, 0.7277, 0.3086], ["N", "2i", 0.1982, 0.6804, 0.1234], ["S", "2i", 0.2314, 0.425, 0.8693]]}}, "notes_on_the_results": {"notes": ["DFT reaches this structure both by itself and after a learned potential has taken the relaxation's first steps. No distortion of lower symmetry was looked for, except any that an order of spins or orbitals brings, so the crystal may be unstable against one.", "Its volume ends 6% smaller than in the measured structure from which it began. The calculation leaves out thermal and zero-point expansion.", "The strongest bonds, judged by their lengths, form separate C₁₀H₉ON₃S groups, and the shortest contact between those is H–O at 1.87 Å. Between atoms other than H it is O–N at 2.88 Å.", "No moments survive from a start with parallel spins.", "The band gap is direct, at the zone-boundary point k = (0, 0.5, 0). The conduction bands are as low at a point near k = (0.29, 0.42, −0.05), to within 0.01 eV. Here k is in the reciprocal axes of the conventional cell."]}, "run_times": {"relaxation_and_ground_state": ["The learned potential PET-MAD, first guess at the structure, which DFT may not use (48 atoms): 43 s on 4 vCPUs (AMD EPYC).", "r²SCAN+rVV10 single point, 2 runs (48 atoms, spin-polarised): 11 s (20 k-points) and 13 s (24 k-points) on 16 vCPUs.", "r²SCAN+rVV10 relaxation, 4 runs (48 atoms): from 20 s (24 k-points, 2 steps) to 45 s (20 k-points, 14 steps) on 16 vCPUs (Intel Xeon), summing to 2.0 min.", "r²SCAN+rVV10 single point with band energies, 2 runs (48 atoms, 24 k-points): 18 s (bands at 47 k-points) and 19 s (bands at 82 k-points) on 16 vCPUs (Intel Xeon).", "Together these used 52 vCPU-minutes."]}}